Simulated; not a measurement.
{"formula": "Ca6HfS8", "space_group": "Fm-3m", "property": "spin–orbit splittings at the band edges", "method": {"name": "r²SCAN with spin–orbit coupling", "program": "dft", "known_error": "In our tests on 11 semiconductors with no atom heavier than tellurium, r²SCAN's split-off energies were typically 5% under the measured ones (in Carrier and Wei, arXiv:cond-mat/0403409), while its gaps are usually too narrow, and its spin splittings have had only one test against measurement (Sakano et al., arXiv:1205.3005)."}, "notes": ["The bands, and so the gap, were made self-consistent with spin–orbit coupling, with no atom moved.", "The crystal has an inversion, which with time reversal keeps every level twofold, so no band's spins are split.", "The remaining notes are on the crystal's structure and ground state.", "The gap in r²SCAN is typically 20 to 30% too narrow, by our tests."], "structure": {"cell": {"a": 11.3}, "sites": [["Ca", "24d", 0, 0.25, 0.25], ["Hf", "4a", 0, 0, 0], ["S", "8c", 0.25, 0.25, 0.25], ["S", "24e", 0.2283, 0, 0]], "relaxed_in": "r²SCAN", "starting_structure": "a calculated one, made by putting other elements into a structure from the Materials Project or the Crystallography Open Database and relaxing it with the learned potential PET-OMat"}, "values": {"r²SCAN_gap_without_the_coupling_eV": 2.68, "r²SCAN_gap_with_the_coupling_eV": 2.61, "valence_top_at": "Γ", "conduction_bottom_at": "Γ", "valence_split_off_energy_eV": 0.12, "valence_spin_splitting_meV": 0, "valence_spin_splitting_coefficient_α_eV_Å": 0, "conduction_split_off_energy_eV": 0.093, "conduction_spin_splitting_meV": 0, "conduction_spin_splitting_coefficient_α_eV_Å": 0}, "ground_state": {"method": "r²SCAN", "program": "dft", "energy_above_hull_meV_per_atom": 0, "magnetic_order": "none"}, "notes_on_the_results": {"notes": ["Without the coupling, the valence edge at Γ is a threefold level. With it, the edge there is fourfold, counting spins, and a twofold level lies 121 meV lower, which is the split-off energy.", "Without the coupling, the conduction edge at Γ is a threefold level. With it, the edge there is fourfold, counting spins, and a twofold level lies 93 meV higher, which is the split-off energy."]}, "run_times": {"this_property": ["r²SCAN+SOC single point with band energies (15 atoms, 3×3×3 k-mesh, with a search for the band edges over many further k-points): 14 s on 16 vCPUs (AMD EPYC)."]}}